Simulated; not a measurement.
{"formula": "Fe7Ga3", "space_group": "C2/m", "property": "electric field gradients and quadrupole couplings", "method": {"name": "r²SCAN", "program": "dft", "known_error": "In our tests on 74 crystals, none a known magnet or with a U, 83 quadrupole couplings lay typically 10% from the measured ones, but small ones can be far off, and in four salts with nearly degenerate d orbitals Fe's Mössbauer splittings were mostly 1.6 to 3 times too large."}, "notes": ["The gradients are for atoms at rest. Vzz is the tensor's principal value of largest size. A coupling is the size of eQVzz/h, for the isotope's tabulated quadrupole moment Q (Stone, IAEA, INDC(NDS)-0833, 2021). A site's number counts its element's sites in the structure's order.", "The gradients are those of the magnetic state, whose order, uneven filling of the orbitals or slight distortion can give a site a gradient or an asymmetry that the structure's symmetry forbids. Where it makes a site's atoms differ, the largest is given. An NQR line leaves out the hyperfine field of that order, which would split it.", "The remaining notes are on the crystal's structure and ground state.", "r²SCAN puts the magnetic metals Cr, Fe and Co too low in energy beside many of their compounds, so one that has been made can seem unstable, most of all where that element is among its competing phases.", "r²SCAN can give a metal moments that are too large, or that the real one lacks, and can choose the wrong order."], "caution": "Some of these results are doubtful; see the notes after them.", "structure": {"cell": {"a": 13.772, "b": 3.43, "c": 5.352, "beta": 102}, "sites": [["Fe", "2a", 0, 0, 0], ["Fe", "4i", 0.1973, 0, 0.6004], ["Fe", "4i", 0.3992, 0, 0.191], ["Fe", "4i", 0.4028, 0, 0.6968], ["Ga", "2c", 0, 0, 0.5], ["Ga", "4i", 0.1977, 0, 0.1176]], "relaxed_in": "r²SCAN", "starting_structure": "a calculated one from the Open Quantum Materials Database"}, "values": {"sites": {"Fe1": {"Vzz_1e21_V_per_m2": -4.18, "asymmetry": 0.4}, "Fe2": {"Vzz_1e21_V_per_m2": 2.79, "asymmetry": 0.47}, "Fe3": {"Vzz_1e21_V_per_m2": -5.76, "asymmetry": 0.24}, "Fe4": {"Vzz_1e21_V_per_m2": -5.95, "asymmetry": 0.11}, "Ga1": {"Vzz_1e21_V_per_m2": 1.44, "asymmetry": 0.64, "Vzz_axis": "along b", "isotope": "69Ga", "quadrupole_coupling_size_MHz": 5.97, "highest_NQR_line_MHz": 3.18}, "Ga2": {"Vzz_1e21_V_per_m2": -3.9, "asymmetry": 0.2, "Vzz_axis": "at 43° to its shortest bond (to Fe)", "isotope": "69Ga", "quadrupole_coupling_size_MHz": 16.1, "highest_NQR_line_MHz": 8.11}}}, "ground_state": {"method": "r²SCAN", "program": "dft", "energy_above_hull_meV_per_atom": 18, "magnetic_order": "ferromagnetic"}, "notes_on_the_results": {"notes": ["By Löwdin's projections, Ga1's p orbital along the axis of Vzz holds 0.90 electrons, and the two across it 0.98 each on average; Ga2's p orbital along the axis of Vzz holds 1.03 electrons, and the two across it 0.86 each on average. These counts move charge from anions to cations, so they compare only between sites with like neighbours, and to about 0.03 electron. In our tests an imbalance of under 0.2 electron followed the gradient poorly.", "At Fe1, Fe2, Fe3 and Fe4, a coarser mesh of k-points may change the gradient by up to a quarter, or by 0.04 × 10²¹ V/m² where it is small."]}, "run_times": {"this_property": ["r²SCAN single point with electric field gradients, 2 runs (10 atoms, spin-polarised): 99 s (1,600 k-points) and 3.4 min (3,456 k-points) on 16 vCPUs (AMD EPYC).", "r²SCAN single point (10 atoms, 768 k-points, spin-polarised): 56 s on 16 vCPUs (AMD EPYC).", "Together these used 96 vCPU-minutes."]}}